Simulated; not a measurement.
{"formula": "SrLaAg3", "space_group": "Cmcm", "property": "orbital make-up of the electronic states", "method": {"name": "r²SCAN, with Löwdin's projections of the states", "program": "our DFT code", "known_error": "In our tests on 61 crystals, our DFT code and VASP agreed within 0.05 eV on a centre and 1 point on a share nine times in ten, but another choice of orbitals often changes a share by 10 to 60% of itself, and typically moves a centre by 0.1 eV, or by 0.3 for an early metal's d and 0.7 for a metal's p."}, "notes": ["Our DFT code projects the states on free atoms' orbitals, made orthogonal by Löwdin's method, and our own script averages over energy, so counts and shares are approximate.", "A shell's centre is the mean energy of the middle 80% of its filled states, over all its element's atoms, and its marks are the means around their 10% and 90% points. Its count includes its share of the bonds, so a formally empty shell has one too.", "Energies are from the Fermi level, and states are counted down to −12 eV, or −17 for La 5d. A shell may have gaps between its marks, so its centre is a mean and needn't be a level. Weight in a distant band can pull a mark far out, and the centre too.", "Densities of states are of both spins, and are converged to about 5%, except beside narrow peaks and in dips. Those at the Fermi level are averaged over about 0.1 eV, so beside a steep edge they take in its tail.", "The rest of the states lies in shells that aren't named, such as most elements' outer s, or in no orbital, as between the atoms. Most metals' empty p shells aren't projected on, so their neighbours' counts and shares take in part of that weight.", "The empty d shell of Sr is projected on for the shares, and not for the counts.", "The d shells of Sr and La are wide enough to take in part of the neighbours' states, so their weight in the filled states and at the Fermi level can be too high.", "The f shell of La is empty in the free atom, so its count is mixed in from other states, and its weight in the filled states and at the Fermi level depends much on the projection.", "The remaining notes are on the crystal's structure and ground state.", "r²SCAN can give a metal moments that are too large, or that the real one lacks, and can choose the wrong order."], "caution": "The crystal's structure or ground state is in some doubt; see the notes after the results.", "structure": {"cell": {"a": 4.087, "b": 29.144, "c": 4.647}, "sites": [["Sr", "4c", 0, 0.0717, 0.25], ["La", "4c", 0, 0.794, 0.25], ["Ag", "4c", 0, 0.381, 0.25], ["Ag", "4c", 0, 0.4753, 0.25], ["Ag", "4c", 0, 0.6742, 0.25]], "relaxed_in": "r²SCAN", "starting_structure": "a calculated one from the Alexandria database"}, "values": {"filled_shells": {"La 5d": {"electrons_per_atom": 2.2, "centre_eV": -1.52, "lower_mark_eV": -4.8, "upper_mark_eV": -0.2}, "La 4f": {"electrons_per_atom": 0.1, "centre_eV": -1.56, "lower_mark_eV": -5.3, "upper_mark_eV": -0.1}, "Ag 4d": {"electrons_per_atom": 9.8, "centre_eV": -5.04, "lower_mark_eV": -5.7, "upper_mark_eV": -4.2}}, "states_at_the_fermi_level_per_eV_per_atom": 0.55, "mean_states_per_eV_per_atom_in_ranges_from_the_fermi_level": {"−1.5 to 0 eV": 0.44, "−0.3 to 0 eV": 0.55, "0 to 0.3 eV": 0.62, "0 to 1.5 eV": 0.92}, "shares_at_the_fermi_level_percent": {"La 5d": 43, "Sr 4d": 16, "La 4f": 4, "Ag 4d": 3, "the rest": 34}, "states_at_the_fermi_level_per_eV_per_atom_of_its_element": {"Sr 4d": 0.43, "La 5d": 1.2, "La 4f": 0.12, "Ag 4d": 0.031}}, "ground_state": {"method": "r²SCAN", "program": "our DFT code", "energy_above_hull_meV_per_atom": 35, "magnetic_order": "ferromagnetic", "kind_of_order_is_decided_in_this_method": false}, "notes_on_the_results": {"notes": ["Within 1.5 eV of the Fermi level the density of states, per eV and atom and averaged over about 0.1 eV, is highest (1.37) at the upper end of that range. Within 1.5 eV of the Fermi level it is lowest (0.26) at −1.20 eV.", "The remaining notes are on the crystal's structure and ground state.", "The magnetic order is undecided, since a rougher run with opposed spins, which are slight within the atomic spheres, ended near or below parallel spins and wasn't followed up."]}, "run_times": {"this_property": ["Our DFT code, r²SCAN single point with density of states, 2 runs (10 atoms, 648 k-points, 3,584-point k-mesh for the density of states, spin-polarised): 4.1 to 4.5 min each on 16 vCPUs (AMD EPYC).", "Of these, the runs added for the analysis of the shells (methods run: r²SCAN) used 71 vCPU-minutes.", "Of these, the runs added for the analysis of the Fermi level (methods run: r²SCAN) used 65 vCPU-minutes.", "A calculation may also rest on runs that weren't added for it."]}}